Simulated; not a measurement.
{"formula": "HgCdS2", "space_group": "R3m", "property": "electric field gradients and quadrupole couplings", "method": {"name": "r²SCAN+rVV10", "program": "dft", "known_error": "These runs use's own PAW data, which differ from the ground state's."}, "notes": ["The gradients are for atoms at rest. Vzz is the tensor's principal value of largest size. A coupling is the size of eQVzz/h, for the isotope's tabulated quadrupole moment Q (Stone, IAEA, INDC(NDS)-0833, 2021). A site's number counts its element's sites in the structure's order.", "Spin–orbit coupling is left out, which can move the gradients at and beside Hg. In our tests it moved some heavy elements' by next to nothing, and Bi's in Bi₂Se₃ by over half.", "We haven't compared a gradient at Hg with measurement, so the known error doesn't cover it."], "caution": "The crystal's structure or ground state is in some doubt; see the notes after the results.", "values": {"sites": {"Hg": {"Vzz_1e21_V_per_m2": -0.59, "asymmetry": 0.0, "Vzz_axis": "along c (towards a neighbouring S)", "isotope": "201Hg", "quadrupole_coupling_size_MHz": 5.55, "highest_NQR_line_MHz": 2.77}, "Cd": {"Vzz_1e21_V_per_m2": 0.59, "asymmetry": 0.0}, "S1": {"Vzz_1e21_V_per_m2": 2.45, "asymmetry": 0.0, "isotope": "33S", "quadrupole_coupling_size_MHz": 4.11, "highest_NQR_line_MHz": 2.05}, "S2": {"Vzz_1e21_V_per_m2": -2.64, "asymmetry": 0.0, "isotope": "33S", "quadrupole_coupling_size_MHz": 4.44, "highest_NQR_line_MHz": 2.22}}}, "structure": {"cell": {"a": 4.156, "c": 20.303}, "sites": [["Hg", "3a", 0, 0, 0], ["Cd", "3a", 0, 0, 0.4991], ["S", "3a", 0, 0, 0.1258], ["S", "3a", 0, 0, 0.624]], "relaxed_in": "r²SCAN+rVV10", "starting_structure": "a calculated one from the Alexandria database"}, "ground_state": {"method": "r²SCAN+rVV10", "program": "dft", "energy_above_hull_meV_per_atom": 25, "magnetic_order": "none"}, "notes_on_the_results": {"notes": ["The remaining notes are on the crystal's structure and ground state.", "In r²SCAN+rVV10, a gap as narrow as this crystal's is often half the real one, or less."]}, "run_times": {"this_property": ["r²SCAN+rVV10 single point with electric field gradients (4 atoms, 392 k-points): 6 s on 4 vCPUs (Intel Xeon)."]}}